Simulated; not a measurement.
{"material": "amorphous Ga₂Mg₂O₅ on GaN", "family": "amorphous insulators on GaN and silicon carbide", "design": {"channel": "GaN", "host": "Mg", "guest": "Ga", "share": 0.5, "nitrogen": 0}, "what": "one periodic stack of amorphous Ga₂Mg₂O₅ and GaN(0001), with two interfaces", "formula": "Ga150Mg30H18N120O84", "method": "Quenched from the melt with the learned potential PET-MAD, and partly relaxed in r²SCAN with the channel's inner planes held. The barriers use this stack's line-up, HSE06 edges for the channel, and dielectric-dependent PBE0 edges for the vibrating glass. The channel is two mirrored halves, whose backs are capped with hydrogen and face each other across a gap.", "check_against_measurements": {"summary": "Barriers for holes were compared with 18 photoemission values from three groups, mostly of simple oxides on GaN. A change of insulator within one group's values was 0.63 eV off, against 1.03 eV for predicting no change, but among the metal oxides alone it was hardly better than predicting no change. Barriers for electrons failed the same check (1.6 eV off, no better than no change), and oxynitrides, the interface's own dipole and the other properties are unchecked.", "properties": {"barrier for holes": {"bar": "missed, with an error in a change of 0.63 eV, where 0.5 was allowed and predicting no change gives 1.03", "least_change_taken_as_resolved": "0.65 eV"}}, "failed": {"barrier for electrons": "an error in a change of 1.63 eV, against a bar of 0.50 and 1.60 for predicting no change"}}, "caveats": ["The hybrid's gaps of these glasses can miss those of real films by about 2 eV either way. Silica's is 9.9 eV against a measured 8.9 (Afanas'ev and Stesmans, 2000), and MgO's barriers on GaN are 2.3 eV for holes and 0.1 for electrons, against a measured 1.2 and 2.8 (Supardan and colleagues, 2019)."], "caution": "Some of these results are doubtful; see the notes after them.", "against_photoemission": "This very pair wasn't compared. In the check's Ga₂O₃ on GaN, the insulator's conduction edge over the channel's valence edge is 0.38 eV below one group's measured value, and the barrier for holes is within 0.1 eV of one group's measured value. In the check's MgO on GaN, the insulator's conduction edge over the channel's valence edge is 2.91 eV below one group's measured value, and the barrier for holes is 1.12 eV above one group's measured value. This design may miss by another amount.", "quench_ps": 13.8, "barriers_ev": {"electrons": 0.583, "holes": 1.418}, "r2scan_gap_at_one_k_point_ev": 1.819, "largest_force_left_ev_angstrom": 0.207, "structure_from_learned_potential": {"lattice_angstrom": [[9.567, 5.524, 0.0], [-9.567, 5.524, 0.0], [0.0, 0.0, 48.088]], "sites_fractional": [["Ga", 0.0006, 0.4989, 0.5821], ["Ga", 0.1684, 0.8304, 0.5809], ["Ga", 0.0007, 0.9977, 0.5855], ["Ga", 0.1723, 0.3343, 0.5837], ["Ga", 0.3356, 0.666, 0.5824], ["Ga", 0.3389, 0.1659, 0.5852], ["Ga", 0.5056, 0.5021, 0.5786], ["Ga", 0.6708, 0.8409, 0.5835], ["Ga", 0.5051, 0.0002, 0.5837], ["Ga", 0.6706, 0.3354, 0.5871], ["Ga", 0.8365, 0.6672, 0.5806], ["Ga", 0.8389, 0.1689, 0.5836], ["N", 0.1684, 0.6635, 0.5691], ["N", 0.3375, 0.9996, 0.5704], ["N", 0.17, 0.1652, 0.5719], ["N", 0.335, 0.4996, 0.5689], ["N", 0.502, 0.8334, 0.5697], ["N", 0.5044, 0.3309, 0.5704], ["N", 0.6724, 0.6743, 0.5691], ["N", 0.8397, 0.0034, 0.5702], ["N", 0.6709, 0.17, 0.5713], ["N", 0.8325, 0.4966, 0.5697], ["N", 0.0033, 0.8358, 0.5692], ["N", 0.0051, 0.3341, 0.5703], ["Ga", 0.1668, 0.6659, 0.5288], ["Ga", 0.3345, 0.0005, 0.5297], ["Ga", 0.1672, 0.1661, 0.5305], ["Ga", 0.3325, 0.4997, 0.5288], ["Ga", 0.5004, 0.8335, 0.5294], ["Ga", 0.5009, 0.3314, 0.5297], ["Ga", 0.6679, 0.6688, 0.5288], ["Ga", 0.8346, 0.0005, 0.5297], ["Ga", 0.6674, 0.1678, 0.5303], ["Ga", 0.8322, 0.4983, 0.5293], ["Ga", 0.0005, 0.8346, 0.5291], ["Ga", 0.0007, 0.3331, 0.5296], ["N", 0.0, 0.5, 0.5161], ["N", 0.1667, 0.8333, 0.5161], ["N", 0.0, 0.0, 0.5161], ["N", 0.1667, 0.3333, 0.5161], ["N", 0.3333, 0.6667, 0.5161], ["N", 0.3333, 0.1667, 0.5161], ["N", 0.5, 0.5, 0.5161], ["N", 0.6667, 0.8333, 0.5161], ["N", 0.5, 0.0, 0.5161], ["N", 0.6667, 0.3333, 0.5161], ["N", 0.8333, 0.6667, 0.5161], ["N", 0.8333, 0.1667, 0.5161], ["Ga", 0.0, 0.5, 0.4754], ["Ga", 0.1667, 0.8333, 0.4754], ["Ga", 0.0, 0.0, 0.4754], ["Ga", 0.1667, 0.3333, 0.4754], ["Ga", 0.3333, 0.6667, 0.4754], ["Ga", 0.3333, 0.1667, 0.4754], ["Ga", 0.5, 0.5, 0.4754], ["Ga", 0.6667, 0.8333, 0.4754], ["Ga", 0.5, 0.0, 0.4754], ["Ga", 0.6667, 0.3333, 0.4754], ["Ga", 0.8333, 0.6667, 0.4754], ["Ga", 0.8333, 0.1667, 0.4754], ["N", 0.1667, 0.6667, 0.4621], ["N", 0.3333, 1.0, 0.4621], ["N", 0.1667, 0.1667, 0.4621], ["N", 0.3333, 0.5, 0.4621], ["N", 0.5, 0.8333, 0.4621], ["N", 0.5, 0.3333, 0.4621], ["N", 0.6667, 0.6667, 0.4621], ["N", 0.8333, 1.0, 0.4621], ["N", 0.6667, 0.1667, 0.4621], ["N", 0.8333, 0.5, 0.4621], ["N", 0.0, 0.8333, 0.4621], ["N", 1.0, 0.3333, 0.4621], ["Ga", 0.1667, 0.6667, 0.4214], ["Ga", 0.3333, 1.0, 0.4214], ["Ga", 0.1667, 0.1667, 0.4214], ["Ga", 0.3333, 0.5, 0.4214], ["Ga", 0.5, 0.8333, 0.4214], ["Ga", 0.5, 0.3333, 0.4214], ["Ga", 0.6667, 0.6667, 0.4214], ["Ga", 0.8333, 1.0, 0.4214], ["Ga", 0.6667, 0.1667, 0.4214], ["Ga", 0.8333, 0.5, 0.4214], ["Ga", 0.0, 0.8333, 0.4214], ["Ga", 1.0, 0.3333, 0.4214], ["N", 0.0, 0.5, 0.4081], ["N", 0.1667, 0.8333, 0.4081], ["N", 0.0, 0.0, 0.4081], ["N", 0.1667, 0.3333, 0.4081], ["N", 0.3333, 0.6667, 0.4081], ["N", 0.3333, 0.1667, 0.4081], ["N", 0.5, 0.5, 0.4081], ["N", 0.6667, 0.8333, 0.4081], ["N", 0.5, 0.0, 0.4081], ["N", 0.6667, 0.3333, 0.4081], ["N", 0.8333, 0.6667, 0.4081], ["N", 0.8333, 0.1667, 0.4081], ["Ga", 0.0, 0.5, 0.3674], ["Ga", 0.1667, 0.8333, 0.3674], ["Ga", 0.0, 0.0, 0.3674], ["Ga", 0.1667, 0.3333, 0.3674], ["Ga", 0.3333, 0.6667, 0.3674], ["Ga", 0.3333, 0.1667, 0.3674], ["Ga", 0.5, 0.5, 0.3674], ["Ga", 0.6667, 0.8333, 0.3674], ["Ga", 0.5, 0.0, 0.3674], ["Ga", 0.6667, 0.3333, 0.3674], ["Ga", 0.8333, 0.6667, 0.3674], ["Ga", 0.8333, 0.1667, 0.3674], ["N", 0.1667, 0.6667, 0.3541], ["N", 0.3333, 1.0, 0.3541], ["N", 0.1667, 0.1667, 0.3541], ["N", 0.3333, 0.5, 0.3541], ["N", 0.5, 0.8333, 0.3541], ["N", 0.5, 0.3333, 0.3541], ["N", 0.6667, 0.6667, 0.3541], ["N", 0.8333, 1.0, 0.3541], ["N", 0.6667, 0.1667, 0.3541], ["N", 0.8333, 0.5, 0.3541], ["N", 0.0, 0.8333, 0.3541], ["N", 1.0, 0.3333, 0.3541], ["H", 0.3333, 1.0, 0.3329], ["H", 0.1667, 0.1667, 0.3329], ["H", 0.3333, 0.5, 0.3329], ["H", 0.5, 0.8333, 0.3329], ["H", 0.6667, 0.6667, 0.3329], ["H", 0.6667, 0.1667, 0.3329], ["H", 0.8333, 0.5, 0.3329], ["H", 0.0, 0.8333, 0.3329], ["H", 1.0, 0.3333, 0.3329], ["Ga", 0.0003, 0.4994, 0.0012], ["Ga", 0.1668, 0.8305, 0.0], ["Ga", 0.9943, 0.9944, 0.0005], ["Ga", 0.1609, 0.3296, 1.0], ["Ga", 0.3314, 0.6667, 0.9987], ["Ga", 0.328, 0.165, 0.001], ["Ga", 0.4937, 0.5011, 0.0002], ["Ga", 0.6637, 0.8309, 0.0012], ["Ga", 0.5046, 0.0012, 0.9983], ["Ga", 0.6639, 0.3399, 0.9984], ["Ga", 0.8309, 0.6643, 0.9995], ["Ga", 0.8301, 0.1665, 0.0013], ["N", 0.1672, 0.665, 0.0141], ["N", 0.3359, 0.0011, 0.0119], ["N", 0.1617, 0.1634, 0.0136], ["N", 0.3265, 0.4983, 0.0129], ["N", 0.4981, 0.8338, 0.0135], ["N", 0.4942, 0.3335, 0.0131], ["N", 0.6635, 0.6638, 0.0133], ["N", 0.8297, 0.9987, 0.0137], ["N", 0.6633, 0.1711, 0.0123], ["N", 0.8315, 0.4988, 0.0133], ["N", 0.9993, 0.8306, 0.0134], ["N", 0.9968, 0.3306, 0.014], ["Ga", 0.1672, 0.6664, 0.0541], ["Ga", 0.334, 0.9999, 0.0534], ["Ga", 0.1661, 0.1664, 0.0541], ["Ga", 0.3322, 0.5002, 0.0537], ["Ga", 0.4993, 0.8334, 0.0539], ["Ga", 0.4998, 0.3337, 0.0538], ["Ga", 0.6666, 0.6662, 0.0539], ["Ga", 0.8331, 0.9999, 0.0542], ["Ga", 0.6656, 0.1675, 0.0535], ["Ga", 0.8331, 0.4998, 0.0538], ["Ga", 0.0001, 0.8327, 0.0538], ["Ga", 0.9999, 0.3331, 0.0543], ["N", 0.0, 0.5, 0.0673], ["N", 0.1667, 0.8333, 0.0673], ["N", 0.0, 0.0, 0.0673], ["N", 0.1667, 0.3333, 0.0673], ["N", 0.3333, 0.6667, 0.0673], ["N", 0.3333, 0.1667, 0.0673], ["N", 0.5, 0.5, 0.0673], ["N", 0.6667, 0.8333, 0.0673], ["N", 0.5, 0.0, 0.0673], ["N", 0.6667, 0.3333, 0.0673], ["N", 0.8333, 0.6667, 0.0673], ["N", 0.8333, 0.1667, 0.0673], ["Ga", 0.0, 0.5, 0.108], ["Ga", 0.1667, 0.8333, 0.108], ["Ga", 0.0, 0.0, 0.108], ["Ga", 0.1667, 0.3333, 0.108], ["Ga", 0.3333, 0.6667, 0.108], ["Ga", 0.3333, 0.1667, 0.108], ["Ga", 0.5, 0.5, 0.108], ["Ga", 0.6667, 0.8333, 0.108], ["Ga", 0.5, 0.0, 0.108], ["Ga", 0.6667, 0.3333, 0.108], ["Ga", 0.8333, 0.6667, 0.108], ["Ga", 0.8333, 0.1667, 0.108], ["N", 0.1667, 0.6667, 0.1213], ["N", 0.3333, 1.0, 0.1213], ["N", 0.1667, 0.1667, 0.1213], ["N", 0.3333, 0.5, 0.1213], ["N", 0.5, 0.8333, 0.1213], ["N", 0.5, 0.3333, 0.1213], ["N", 0.6667, 0.6667, 0.1213], ["N", 0.8333, 1.0, 0.1213], ["N", 0.6667, 0.1667, 0.1213], ["N", 0.8333, 0.5, 0.1213], ["N", 0.0, 0.8333, 0.1213], ["N", 1.0, 0.3333, 0.1213], ["Ga", 0.1667, 0.6667, 0.162], ["Ga", 0.3333, 1.0, 0.162], ["Ga", 0.1667, 0.1667, 0.162], ["Ga", 0.3333, 0.5, 0.162], ["Ga", 0.5, 0.8333, 0.162], ["Ga", 0.5, 0.3333, 0.162], ["Ga", 0.6667, 0.6667, 0.162], ["Ga", 0.8333, 1.0, 0.162], ["Ga", 0.6667, 0.1667, 0.162], ["Ga", 0.8333, 0.5, 0.162], ["Ga", 0.0, 0.8333, 0.162], ["Ga", 1.0, 0.3333, 0.162], ["N", 0.0, 0.5, 0.1753], ["N", 0.1667, 0.8333, 0.1753], ["N", 0.0, 0.0, 0.1753], ["N", 0.1667, 0.3333, 0.1753], ["N", 0.3333, 0.6667, 0.1753], ["N", 0.3333, 0.1667, 0.1753], ["N", 0.5, 0.5, 0.1753], ["N", 0.6667, 0.8333, 0.1753], ["N", 0.5, 0.0, 0.1753], ["N", 0.6667, 0.3333, 0.1753], ["N", 0.8333, 0.6667, 0.1753], ["N", 0.8333, 0.1667, 0.1753], ["Ga", 0.0, 0.5, 0.216], ["Ga", 0.1667, 0.8333, 0.216], ["Ga", 0.0, 0.0, 0.216], ["Ga", 0.1667, 0.3333, 0.216], ["Ga", 0.3333, 0.6667, 0.216], ["Ga", 0.3333, 0.1667, 0.216], ["Ga", 0.5, 0.5, 0.216], ["Ga", 0.6667, 0.8333, 0.216], ["Ga", 0.5, 0.0, 0.216], ["Ga", 0.6667, 0.3333, 0.216], ["Ga", 0.8333, 0.6667, 0.216], ["Ga", 0.8333, 0.1667, 0.216], ["N", 0.1667, 0.6667, 0.2293], ["N", 0.3333, 1.0, 0.2293], ["N", 0.1667, 0.1667, 0.2293], ["N", 0.3333, 0.5, 0.2293], ["N", 0.5, 0.8333, 0.2293], ["N", 0.5, 0.3333, 0.2293], ["N", 0.6667, 0.6667, 0.2293], ["N", 0.8333, 1.0, 0.2293], ["N", 0.6667, 0.1667, 0.2293], ["N", 0.8333, 0.5, 0.2293], ["N", 0.0, 0.8333, 0.2293], ["N", 1.0, 0.3333, 0.2293], ["H", 0.3333, 1.0, 0.2506], ["H", 0.1667, 0.1667, 0.2506], ["H", 0.3333, 0.5, 0.2506], ["H", 0.5, 0.8333, 0.2506], ["H", 0.6667, 0.6667, 0.2506], ["H", 0.6667, 0.1667, 0.2506], ["H", 0.8333, 0.5, 0.2506], ["H", 0.0, 0.8333, 0.2506], ["H", 1.0, 0.3333, 0.2506], ["O", 0.5201, 0.9885, 0.622], ["Ga", 0.8344, 0.6441, 0.6884], ["Mg", 0.9484, 0.1379, 0.8982], ["Ga", 0.6612, 0.6881, 0.7941], ["O", 0.7919, 0.9784, 0.9158], ["O", 0.1828, 0.8076, 0.9629], ["O", 0.153, 0.7535, 0.8191], ["O", 0.8166, 0.6881, 0.8083], ["Ga", 0.2716, 0.9264, 0.8371], ["Ga", 0.9916, 0.6597, 0.6324], ["O", 0.5729, 0.7345, 0.7181], ["O", 0.3636, 0.688, 0.9603], ["O", 0.4407, 0.8442, 0.794], ["O", 0.1951, 0.2453, 0.7051], ["Mg", 0.0228, 0.82, 0.8029], ["Ga", 0.9318, 0.9504, 0.6577], ["O", 0.7676, 0.025, 0.8247], ["O", 0.6893, 0.8591, 0.622], ["O", 0.5425, 0.6772, 0.8203], ["Mg", 0.2555, 0.0448, 0.766], ["O", 0.5031, 0.4298, 0.7209], ["O", 0.125, 0.2971, 0.9615], ["Mg", 0.0156, 0.3478, 0.6383], ["O", 0.6706, 0.6589, 0.9209], ["Mg", 0.6141, 0.7152, 0.8863], ["Mg", 0.5512, 0.8635, 0.7603], ["Ga", 0.517, 0.6736, 0.9414], ["O", 0.0108, 0.494, 0.9633], ["O", 0.667, 0.8299, 0.9624], ["Ga", 0.8693, 0.9412, 0.8384], ["O", 0.1372, 0.6479, 0.8817], ["O", 0.6137, 0.4271, 0.8487], ["Ga", 0.6621, 0.8291, 0.6852], ["O", 0.7221, 0.8332, 0.7691], ["Mg", 0.8434, 0.0383, 0.7822], ["O", 0.0969, 0.9832, 0.6762], ["Ga", 0.724, 0.5267, 0.9321], ["O", 0.8113, 0.6906, 0.724], ["O", 0.126, 0.142, 0.9094], ["O", 0.8394, 0.6667, 0.9616], ["O", 0.9936, 0.9898, 0.9623], ["Mg", 0.7569, 0.3647, 0.8418], ["O", 0.8251, 0.3514, 0.7702], ["O", 0.3131, 0.1825, 0.9612], ["Mg", 0.3913, 0.7347, 0.7057], ["O", 0.0129, 0.2553, 0.795], ["Ga", 0.3459, 0.8386, 0.9453], ["Mg", 0.9134, 0.8609, 0.7495], ["O", 0.935, 0.048, 0.7443], ["Mg", 0.7981, 0.2275, 0.7353], ["O", 0.6368, 0.3729, 0.9614], ["Ga", 0.6963, 0.998, 0.9446], ["O", 0.6562, 0.3369, 0.6266], ["O", 0.2754, 0.0549, 0.8112], ["O", 0.8534, 0.1778, 0.622], ["O", 0.7202, 0.4549, 0.6796], ["Ga", 0.2537, 0.1223, 0.6957], ["Mg", 0.4843, 0.3521, 0.6417], ["Ga", 0.9817, 0.3318, 0.9472], ["O", 0.3546, 0.1583, 0.6236], ["O", 0.4112, 0.9021, 0.8514], ["O", 0.985, 0.4964, 0.6211], ["O", 0.2743, 0.0152, 0.7221], ["Ga", 0.1378, 0.1441, 0.947], ["Mg", 0.0716, 0.5745, 0.8438], ["O", 0.8224, 0.1685, 0.9625], ["Mg", 0.192, 0.9807, 0.639], ["Ga", 0.0927, 0.2081, 0.7373], ["Ga", 0.5755, 0.33, 0.7034], ["Ga", 0.128, 0.8051, 0.895], ["Ga", 0.4809, 0.3895, 0.8777], ["O", 0.0194, 0.986, 0.6239], ["O", 0.0834, 0.8529, 0.7639], ["O", 0.9825, 0.9833, 0.8068], ["Ga", 0.3546, 0.5125, 0.6344], ["O", 0.4474, 0.5311, 0.8694], ["O", 0.1504, 0.5849, 0.7749], ["O", 0.3109, 0.9292, 0.6645], ["O", 0.8626, 0.5105, 0.9174], ["O", 0.6778, 0.0733, 0.7633], ["O", 0.3454, 0.2194, 0.8637], ["Ga", 0.3905, 0.515, 0.8318], ["O", 0.484, 0.746, 0.9089], ["O", 0.3557, 0.3533, 0.8111], ["O", 0.4345, 0.4782, 0.6637], ["O", 0.6658, 0.1516, 0.6639], ["O", 0.6122, 0.1961, 0.8191], ["O", 0.5722, 0.5435, 0.7691], ["Ga", 0.2783, 0.6934, 0.8039], ["Ga", 0.7695, 0.622, 0.8447], ["Ga", 0.4657, 0.3381, 0.9475], ["O", 0.1514, 0.9291, 0.8652], ["O", 0.2564, 0.5412, 0.6974], ["O", 0.8082, 0.0028, 0.6715], ["Ga", 0.0124, 0.3984, 0.7741], ["O", 0.2448, 0.5576, 0.8298], ["O", 0.5235, 0.9869, 0.9586], ["Mg", 0.3527, 0.7669, 0.8842], ["O", 0.1852, 0.3619, 0.6225], ["Mg", 0.4268, 0.3482, 0.7686], ["O", 0.2235, 0.2109, 0.7627], ["O", 0.5129, 0.5154, 0.6165], ["Mg", 0.9537, 0.4581, 0.8906], ["O", 0.9507, 0.3874, 0.6742], ["O", 0.475, 0.1882, 0.7665], ["O", 0.4317, 0.2247, 0.6777], ["O", 0.5065, 0.8226, 0.6717], ["O", 0.0012, 0.8032, 0.9175], ["O", 0.6343, 0.2212, 0.7191], ["Mg", 0.8565, 0.8346, 0.9358], ["O", 0.1573, 0.8079, 0.619], ["O", 0.8361, 0.6613, 0.6189], ["Mg", 0.3768, 0.8214, 0.6431], ["Mg", 0.4399, 0.2375, 0.8266], ["Mg", 0.158, 0.1857, 0.8023], ["O", 0.8907, 0.5643, 0.8515], ["Mg", 0.348, 0.433, 0.6986], ["O", 0.4696, 0.5009, 0.9612], ["Ga", 0.6994, 0.0293, 0.6408], ["O", 0.3087, 0.875, 0.9107], ["O", 0.9261, 0.3594, 0.8523], ["O", 0.3377, 0.658, 0.6212], ["Ga", 0.7717, 0.3392, 0.6577], ["Mg", 0.1615, 0.8358, 0.6921], ["O", 0.9943, 0.7006, 0.6691], ["O", 0.7719, 0.7553, 0.6692], ["Mg", 0.9351, 0.2156, 0.8337], ["O", 0.0178, 0.3411, 0.7347], ["Ga", 0.6433, 0.2089, 0.7809], ["Ga", 0.1674, 0.0993, 0.8752], ["Mg", 0.68, 0.6802, 0.6325], ["Mg", 0.5637, 0.9729, 0.8241], ["Mg", 0.0008, 0.6595, 0.9443], ["Ga", 0.6249, 0.614, 0.7343], ["O", 0.9739, 0.3141, 0.9103], ["O", 0.1008, 0.6604, 0.7147], ["O", 0.0059, 0.1058, 0.859], ["O", 0.3929, 0.8492, 0.7365], ["Ga", 0.0751, 0.4902, 0.7035], ["O", 0.5368, 0.3758, 0.9125], ["Mg", 0.4775, 0.1027, 0.6502], ["Mg", 0.1776, 0.7443, 0.7501], ["Mg", 0.4667, 0.0522, 0.732], ["O", 0.7766, 0.782, 0.86]]}, "structure_after_r2scan": {"lattice_angstrom": [[9.567, 5.524, 0.0], [-9.567, 5.524, 0.0], [0.0, 0.0, 48.088]], "sites_fractional": [["Ga", 0.9991, 0.4994, 0.5825], ["Ga", 0.1658, 0.8302, 0.5813], ["Ga", 0.9986, 0.9978, 0.5854], ["Ga", 0.1691, 0.3342, 0.584], ["Ga", 0.3336, 0.6661, 0.5826], ["Ga", 0.3368, 0.166, 0.5854], ["Ga", 0.5029, 0.5015, 0.579], ["Ga", 0.6685, 0.8412, 0.5836], ["Ga", 0.5024, 0.0003, 0.584], ["Ga", 0.6684, 0.3351, 0.5872], ["Ga", 0.834, 0.6672, 0.5808], ["Ga", 0.8361, 0.1688, 0.5839], ["N", 0.1668, 0.6639, 0.5693], ["N", 0.335, 0.9994, 0.5706], ["N", 0.1682, 0.1658, 0.572], ["N", 0.3327, 0.4994, 0.5691], ["N", 0.5, 0.8338, 0.5698], ["N", 0.5025, 0.3312, 0.5705], ["N", 0.6696, 0.6738, 0.5693], ["N", 0.8376, 0.0038, 0.5704], ["N", 0.6685, 0.1696, 0.5714], ["N", 0.831, 0.497, 0.5698], ["N", 0.0011, 0.8357, 0.5693], ["N", 0.0027, 0.3342, 0.5704], ["Ga", 0.1667, 0.6661, 0.529], ["Ga", 0.3342, 0.0005, 0.5299], ["Ga", 0.1669, 0.1663, 0.5306], ["Ga", 0.3322, 0.4998, 0.529], ["Ga", 0.5002, 0.8337, 0.5295], ["Ga", 0.5007, 0.3316, 0.5298], ["Ga", 0.6677, 0.6689, 0.5289], ["Ga", 0.8345, 0.0007, 0.5299], ["Ga", 0.667, 0.1678, 0.5304], ["Ga", 0.8321, 0.4984, 0.5295], ["Ga", 0.0003, 0.8345, 0.5292], ["Ga", 0.0004, 0.3332, 0.5297], ["N", 0.0, 0.5, 0.5161], ["N", 0.1667, 0.8333, 0.5161], ["N", 0.0, 0.0, 0.5161], ["N", 0.1667, 0.3333, 0.5161], ["N", 0.3333, 0.6667, 0.5161], ["N", 0.3333, 0.1667, 0.5161], ["N", 0.5, 0.5, 0.5161], ["N", 0.6667, 0.8333, 0.5161], ["N", 0.5, 0.0, 0.5161], ["N", 0.6667, 0.3333, 0.5161], ["N", 0.8333, 0.6667, 0.5161], ["N", 0.8333, 0.1667, 0.5161], ["Ga", 0.0, 0.5, 0.4754], ["Ga", 0.1667, 0.8333, 0.4754], ["Ga", 0.0, 0.0, 0.4754], ["Ga", 0.1667, 0.3333, 0.4754], ["Ga", 0.3333, 0.6667, 0.4754], ["Ga", 0.3333, 0.1667, 0.4754], ["Ga", 0.5, 0.5, 0.4754], ["Ga", 0.6667, 0.8333, 0.4754], ["Ga", 0.5, 0.0, 0.4754], ["Ga", 0.6667, 0.3333, 0.4754], ["Ga", 0.8333, 0.6667, 0.4754], ["Ga", 0.8333, 0.1667, 0.4754], ["N", 0.1667, 0.6667, 0.4621], ["N", 0.3333, 1.0, 0.4621], ["N", 0.1667, 0.1667, 0.4621], ["N", 0.3333, 0.5, 0.4621], ["N", 0.5, 0.8333, 0.4621], ["N", 0.5, 0.3333, 0.4621], ["N", 0.6667, 0.6667, 0.4621], ["N", 0.8333, 1.0, 0.4621], ["N", 0.6667, 0.1667, 0.4621], ["N", 0.8333, 0.5, 0.4621], ["N", 0.0, 0.8333, 0.4621], ["N", 1.0, 0.3333, 0.4621], ["Ga", 0.1667, 0.6667, 0.4214], ["Ga", 0.3333, 1.0, 0.4214], ["Ga", 0.1667, 0.1667, 0.4214], ["Ga", 0.3333, 0.5, 0.4214], ["Ga", 0.5, 0.8333, 0.4214], ["Ga", 0.5, 0.3333, 0.4214], ["Ga", 0.6667, 0.6667, 0.4214], ["Ga", 0.8333, 1.0, 0.4214], ["Ga", 0.6667, 0.1667, 0.4214], ["Ga", 0.8333, 0.5, 0.4214], ["Ga", 0.0, 0.8333, 0.4214], ["Ga", 1.0, 0.3333, 0.4214], ["N", 0.0, 0.5, 0.4081], ["N", 0.1667, 0.8333, 0.4081], ["N", 0.0, 0.0, 0.4081], ["N", 0.1667, 0.3333, 0.4081], ["N", 0.3333, 0.6667, 0.4081], ["N", 0.3333, 0.1667, 0.4081], ["N", 0.5, 0.5, 0.4081], ["N", 0.6667, 0.8333, 0.4081], ["N", 0.5, 0.0, 0.4081], ["N", 0.6667, 0.3333, 0.4081], ["N", 0.8333, 0.6667, 0.4081], ["N", 0.8333, 0.1667, 0.4081], ["Ga", 0.0, 0.5, 0.3674], ["Ga", 0.1667, 0.8333, 0.3674], ["Ga", 0.0, 0.0, 0.3674], ["Ga", 0.1667, 0.3333, 0.3674], ["Ga", 0.3333, 0.6667, 0.3674], ["Ga", 0.3333, 0.1667, 0.3674], ["Ga", 0.5, 0.5, 0.3674], ["Ga", 0.6667, 0.8333, 0.3674], ["Ga", 0.5, 0.0, 0.3674], ["Ga", 0.6667, 0.3333, 0.3674], ["Ga", 0.8333, 0.6667, 0.3674], ["Ga", 0.8333, 0.1667, 0.3674], ["N", 0.1667, 0.6667, 0.3541], ["N", 0.3333, 1.0, 0.3541], ["N", 0.1667, 0.1667, 0.3541], ["N", 0.3333, 0.5, 0.3541], ["N", 0.5, 0.8333, 0.3541], ["N", 0.5, 0.3333, 0.3541], ["N", 0.6667, 0.6667, 0.3541], ["N", 0.8333, 1.0, 0.3541], ["N", 0.6667, 0.1667, 0.3541], ["N", 0.8333, 0.5, 0.3541], ["N", 0.0, 0.8333, 0.3541], ["N", 1.0, 0.3333, 0.3541], ["H", 0.3333, 1.0, 0.3329], ["H", 0.1667, 0.1667, 0.3329], ["H", 0.3333, 0.5, 0.3329], ["H", 0.5, 0.8333, 0.3329], ["H", 0.6667, 0.6667, 0.3329], ["H", 0.6667, 0.1667, 0.3329], ["H", 0.8333, 0.5, 0.3329], ["H", 0.0, 0.8333, 0.3329], ["H", 1.0, 0.3333, 0.3329], ["Ga", 0.0017, 0.4998, 0.0011], ["Ga", 0.1683, 0.8303, 0.0002], ["Ga", 0.9961, 0.9951, 0.0006], ["Ga", 0.163, 0.3297, 0.0004], ["Ga", 0.3331, 0.6666, 0.9985], ["Ga", 0.3301, 0.1654, 0.0011], ["Ga", 0.496, 0.5019, 0.0], ["Ga", 0.6647, 0.8309, 0.0011], ["Ga", 0.5057, 0.0011, 0.9985], ["Ga", 0.666, 0.3401, 0.9986], ["Ga", 0.8318, 0.6643, 0.9995], ["Ga", 0.8311, 0.166, 0.0015], ["N", 0.169, 0.6647, 0.0141], ["N", 0.3372, 0.0012, 0.012], ["N", 0.1637, 0.1635, 0.0138], ["N", 0.3287, 0.4988, 0.0129], ["N", 0.4993, 0.8335, 0.0135], ["N", 0.4962, 0.3343, 0.0131], ["N", 0.6649, 0.6644, 0.0133], ["N", 0.8308, 0.9984, 0.0138], ["N", 0.6646, 0.171, 0.0124], ["N", 0.8333, 0.4993, 0.0134], ["N", 0.0006, 0.8307, 0.0133], ["N", 0.9983, 0.3308, 0.014], ["Ga", 0.1675, 0.6663, 0.0541], ["Ga", 0.3342, 0.9999, 0.0534], ["Ga", 0.1661, 0.1664, 0.0542], ["Ga", 0.3326, 0.5004, 0.0537], ["Ga", 0.4994, 0.8333, 0.0538], ["Ga", 0.4999, 0.3338, 0.0538], ["Ga", 0.6667, 0.6662, 0.0539], ["Ga", 0.8331, 0.9997, 0.0542], ["Ga", 0.6657, 0.1674, 0.0535], ["Ga", 0.8332, 0.4999, 0.0538], ["Ga", 0.0001, 0.8326, 0.0538], ["Ga", 0.0, 0.3333, 0.0543], ["N", 0.0, 0.5, 0.0673], ["N", 0.1667, 0.8333, 0.0673], ["N", 0.0, 0.0, 0.0673], ["N", 0.1667, 0.3333, 0.0673], ["N", 0.3333, 0.6667, 0.0673], ["N", 0.3333, 0.1667, 0.0673], ["N", 0.5, 0.5, 0.0673], ["N", 0.6667, 0.8333, 0.0673], ["N", 0.5, 0.0, 0.0673], ["N", 0.6667, 0.3333, 0.0673], ["N", 0.8333, 0.6667, 0.0673], ["N", 0.8333, 0.1667, 0.0673], ["Ga", 0.0, 0.5, 0.108], ["Ga", 0.1667, 0.8333, 0.108], ["Ga", 0.0, 0.0, 0.108], ["Ga", 0.1667, 0.3333, 0.108], ["Ga", 0.3333, 0.6667, 0.108], ["Ga", 0.3333, 0.1667, 0.108], ["Ga", 0.5, 0.5, 0.108], ["Ga", 0.6667, 0.8333, 0.108], ["Ga", 0.5, 0.0, 0.108], ["Ga", 0.6667, 0.3333, 0.108], ["Ga", 0.8333, 0.6667, 0.108], ["Ga", 0.8333, 0.1667, 0.108], ["N", 0.1667, 0.6667, 0.1213], ["N", 0.3333, 1.0, 0.1213], ["N", 0.1667, 0.1667, 0.1213], ["N", 0.3333, 0.5, 0.1213], ["N", 0.5, 0.8333, 0.1213], ["N", 0.5, 0.3333, 0.1213], ["N", 0.6667, 0.6667, 0.1213], ["N", 0.8333, 1.0, 0.1213], ["N", 0.6667, 0.1667, 0.1213], ["N", 0.8333, 0.5, 0.1213], ["N", 0.0, 0.8333, 0.1213], ["N", 1.0, 0.3333, 0.1213], ["Ga", 0.1667, 0.6667, 0.162], ["Ga", 0.3333, 1.0, 0.162], ["Ga", 0.1667, 0.1667, 0.162], ["Ga", 0.3333, 0.5, 0.162], ["Ga", 0.5, 0.8333, 0.162], ["Ga", 0.5, 0.3333, 0.162], ["Ga", 0.6667, 0.6667, 0.162], ["Ga", 0.8333, 1.0, 0.162], ["Ga", 0.6667, 0.1667, 0.162], ["Ga", 0.8333, 0.5, 0.162], ["Ga", 0.0, 0.8333, 0.162], ["Ga", 1.0, 0.3333, 0.162], ["N", 0.0, 0.5, 0.1753], ["N", 0.1667, 0.8333, 0.1753], ["N", 0.0, 0.0, 0.1753], ["N", 0.1667, 0.3333, 0.1753], ["N", 0.3333, 0.6667, 0.1753], ["N", 0.3333, 0.1667, 0.1753], ["N", 0.5, 0.5, 0.1753], ["N", 0.6667, 0.8333, 0.1753], ["N", 0.5, 0.0, 0.1753], ["N", 0.6667, 0.3333, 0.1753], ["N", 0.8333, 0.6667, 0.1753], ["N", 0.8333, 0.1667, 0.1753], ["Ga", 0.0, 0.5, 0.216], ["Ga", 0.1667, 0.8333, 0.216], ["Ga", 0.0, 0.0, 0.216], ["Ga", 0.1667, 0.3333, 0.216], ["Ga", 0.3333, 0.6667, 0.216], ["Ga", 0.3333, 0.1667, 0.216], ["Ga", 0.5, 0.5, 0.216], ["Ga", 0.6667, 0.8333, 0.216], ["Ga", 0.5, 0.0, 0.216], ["Ga", 0.6667, 0.3333, 0.216], ["Ga", 0.8333, 0.6667, 0.216], ["Ga", 0.8333, 0.1667, 0.216], ["N", 0.1667, 0.6667, 0.2293], ["N", 0.3333, 1.0, 0.2293], ["N", 0.1667, 0.1667, 0.2293], ["N", 0.3333, 0.5, 0.2293], ["N", 0.5, 0.8333, 0.2293], ["N", 0.5, 0.3333, 0.2293], ["N", 0.6667, 0.6667, 0.2293], ["N", 0.8333, 1.0, 0.2293], ["N", 0.6667, 0.1667, 0.2293], ["N", 0.8333, 0.5, 0.2293], ["N", 0.0, 0.8333, 0.2293], ["N", 1.0, 0.3333, 0.2293], ["H", 0.3333, 1.0, 0.2506], ["H", 0.1667, 0.1667, 0.2506], ["H", 0.3333, 0.5, 0.2506], ["H", 0.5, 0.8333, 0.2506], ["H", 0.6667, 0.6667, 0.2506], ["H", 0.6667, 0.1667, 0.2506], ["H", 0.8333, 0.5, 0.2506], ["H", 0.0, 0.8333, 0.2506], ["H", 1.0, 0.3333, 0.2506], ["O", 0.5134, 0.9889, 0.6223], ["Ga", 0.8206, 0.6389, 0.6885], ["Mg", 0.9529, 0.1374, 0.8985], ["Ga", 0.6415, 0.706, 0.7911], ["O", 0.7951, 0.98, 0.9158], ["O", 0.1862, 0.8059, 0.9633], ["O", 0.1653, 0.7587, 0.8214], ["O", 0.813, 0.7149, 0.7979], ["Ga", 0.2691, 0.9348, 0.8374], ["Ga", 0.9856, 0.6591, 0.6329], ["O", 0.5703, 0.7455, 0.718], ["O", 0.3678, 0.6879, 0.96], ["O", 0.4547, 0.8397, 0.7966], ["O", 0.1805, 0.2471, 0.705], ["Mg", 0.9936, 0.711, 0.7987], ["Ga", 0.9248, 0.9497, 0.6575], ["O", 0.7678, 0.0459, 0.8279], ["O", 0.684, 0.8588, 0.6221], ["O", 0.5747, 0.65, 0.8255], ["Mg", 0.2431, 0.0516, 0.7704], ["O", 0.4855, 0.4272, 0.7217], ["O", 0.1293, 0.2981, 0.9621], ["Mg", 0.0082, 0.3471, 0.639], ["O", 0.6753, 0.6636, 0.9202], ["Mg", 0.6263, 0.7254, 0.8852], ["Mg", 0.5508, 0.8857, 0.7606], ["Ga", 0.5217, 0.6758, 0.9404], ["O", 0.0096, 0.4927, 0.9631], ["O", 0.6703, 0.8309, 0.9623], ["Ga", 0.8782, 0.9609, 0.8366], ["O", 0.1328, 0.6565, 0.8819], ["O", 0.6271, 0.4456, 0.8503], ["Ga", 0.6588, 0.8346, 0.6852], ["O", 0.7114, 0.866, 0.7724], ["Mg", 0.8338, 0.0696, 0.7838], ["O", 0.0894, 0.9836, 0.6762], ["Ga", 0.7265, 0.529, 0.9317], ["O", 0.7911, 0.6674, 0.7243], ["O", 0.1322, 0.1471, 0.9095], ["O", 0.8395, 0.6663, 0.9617], ["O", 0.9966, 0.993, 0.9625], ["Mg", 0.761, 0.3849, 0.8399], ["O", 0.8192, 0.3748, 0.7696], ["O", 0.317, 0.1844, 0.9614], ["Mg", 0.3898, 0.7479, 0.706], ["O", 0.0044, 0.2838, 0.7973], ["Ga", 0.3497, 0.8387, 0.9454], ["Mg", 0.9187, 0.8901, 0.7685], ["O", 0.927, 0.0619, 0.7478], ["Mg", 0.7916, 0.2431, 0.7353], ["O", 0.6413, 0.3721, 0.9615], ["Ga", 0.698, 0.9982, 0.9445], ["O", 0.652, 0.3369, 0.6264], ["O", 0.2865, 0.0659, 0.8123], ["O", 0.8463, 0.1778, 0.6224], ["O", 0.7023, 0.4516, 0.6781], ["Ga", 0.2403, 0.1234, 0.6967], ["Mg", 0.4791, 0.3513, 0.6423], ["Ga", 0.9851, 0.3295, 0.9483], ["O", 0.3497, 0.1577, 0.6239], ["O", 0.4143, 0.9177, 0.8522], ["O", 0.9823, 0.4975, 0.6213], ["O", 0.26, 0.0191, 0.7241], ["Ga", 0.1422, 0.1456, 0.947], ["Mg", 0.068, 0.583, 0.8444], ["O", 0.8247, 0.1671, 0.9628], ["Mg", 0.1862, 0.982, 0.6393], ["Ga", 0.0824, 0.2138, 0.7375], ["Ga", 0.5626, 0.3342, 0.7035], ["Ga", 0.1338, 0.8186, 0.8959], ["Ga", 0.4911, 0.3994, 0.8784], ["O", 0.0138, 0.9856, 0.6239], ["O", 0.0835, 0.8532, 0.7687], ["O", 0.9777, 0.0192, 0.8037], ["Ga", 0.3491, 0.5121, 0.6347], ["O", 0.445, 0.534, 0.8719], ["O", 0.1351, 0.6047, 0.7772], ["O", 0.3016, 0.9259, 0.6652], ["O", 0.8683, 0.5193, 0.9164], ["O", 0.6734, 0.0953, 0.7648], ["O", 0.3547, 0.2308, 0.8642], ["Ga", 0.3926, 0.5154, 0.8342], ["O", 0.4932, 0.7567, 0.9084], ["O", 0.3512, 0.3598, 0.8118], ["O", 0.4264, 0.4772, 0.6644], ["O", 0.658, 0.1517, 0.6646], ["O", 0.6145, 0.2137, 0.8191], ["O", 0.5322, 0.566, 0.7671], ["Ga", 0.2825, 0.7006, 0.8047], ["Ga", 0.7525, 0.6368, 0.8355], ["Ga", 0.4712, 0.3391, 0.9478], ["O", 0.1563, 0.9405, 0.8664], ["O", 0.2527, 0.5517, 0.698], ["O", 0.8045, 0.0062, 0.6712], ["Ga", 0.0042, 0.4167, 0.7738], ["O", 0.2559, 0.5662, 0.8304], ["O", 0.5259, 0.9865, 0.959], ["Mg", 0.3598, 0.7799, 0.8839], ["O", 0.1788, 0.3622, 0.6228], ["Mg", 0.4166, 0.3613, 0.7677], ["O", 0.215, 0.2237, 0.7635], ["O", 0.5073, 0.5143, 0.6169], ["Mg", 0.9681, 0.4609, 0.8936], ["O", 0.9429, 0.3921, 0.6749], ["O", 0.4695, 0.2068, 0.7674], ["O", 0.4186, 0.2217, 0.6784], ["O", 0.5048, 0.8312, 0.6714], ["O", 0.008, 0.8134, 0.919], ["O", 0.6242, 0.2293, 0.7197], ["Mg", 0.8585, 0.8375, 0.9362], ["O", 0.1511, 0.808, 0.6194], ["O", 0.8312, 0.6622, 0.6191], ["Mg", 0.3695, 0.8208, 0.6432], ["Mg", 0.4386, 0.2453, 0.8261], ["Mg", 0.148, 0.2154, 0.8017], ["O", 0.8912, 0.5839, 0.8311], ["Mg", 0.3344, 0.4348, 0.6987], ["O", 0.4761, 0.5034, 0.9609], ["Ga", 0.6914, 0.0295, 0.6413], ["O", 0.3126, 0.8797, 0.9114], ["O", 0.9242, 0.3822, 0.8551], ["O", 0.3346, 0.6587, 0.6213], ["Ga", 0.7628, 0.3389, 0.6582], ["Mg", 0.1478, 0.8376, 0.692], ["O", 0.9825, 0.6957, 0.6697], ["O", 0.765, 0.7565, 0.6694], ["Mg", 0.9329, 0.2352, 0.8364], ["O", 0.0121, 0.355, 0.7355], ["Ga", 0.6395, 0.2319, 0.7807], ["Ga", 0.1747, 0.1128, 0.8745], ["Mg", 0.6749, 0.6805, 0.6327], ["Mg", 0.5667, 0.9956, 0.8251], ["Mg", 0.0036, 0.6636, 0.9443], ["Ga", 0.6114, 0.6149, 0.7327], ["O", 0.9813, 0.3132, 0.9114], ["O", 0.0993, 0.6698, 0.7154], ["O", 0.0151, 0.1231, 0.8587], ["O", 0.3911, 0.8633, 0.7376], ["Ga", 0.0703, 0.4994, 0.7038], ["O", 0.5449, 0.3794, 0.913], ["Mg", 0.4685, 0.0997, 0.6514], ["Mg", 0.1805, 0.7646, 0.7494], ["Mg", 0.4543, 0.0653, 0.7331], ["O", 0.7955, 0.7983, 0.8573]]}, "definitions": "The barrier for holes is the channel's valence edge less the insulator's, and that for electrons is the insulator's conduction edge less the channel's. By our own rule, the glass's valence edge passes over one filled level for every 20 anions, which in oxides usually puts it 0.2 to 0.7 eV under the highest, and with nitrogen can put it further. Its conduction edge passes over up to as many empty levels that are spread over fewer than ten atoms.", "notes_on_the_results": {"known_limit": "Against 12 measured cases on GaN and SiC, ten of this method's conduction edges were within about 0.8 eV, as often high as low. MgO's was about 3 eV too low, and that of an oxide of Al and Ti 1.5 eV too high. So a change in the barrier for electrons between insulators was no better than predicting none. "}, "run_times": ["r²SCAN and HSE06 on the channel's crystal (4 atoms): 11 s on 16 vCPUs (Intel Xeon).", "melt, quench and vibrations of the glass with PET-MAD, 6 runs (126 atoms): 2,463 to 2,593 s each on 4 vCPUs (AMD EPYC).", "r²SCAN relaxation of the glass in the DFT code, 6 runs (126 atoms): 100 to 519 s each on 16 vCPUs (AMD EPYC).", "levels of the glass in the DFT code, once with HSE06 and twice with dielectric-dependent PBE0, 6 runs (126 atoms): 366 to 614 s each on 16 vCPUs (AMD EPYC, Intel Xeon).", "melt and quench of the insulator on the channel with PET-MAD, 10 runs (312 atoms): 720 to 2,148 s each on 16 vCPUs (AMD EPYC, Intel Xeon).", "r²SCAN relaxation of the stack in the DFT code, 10 runs (402 atoms): 338 to 691 s each on 16 vCPUs (AMD EPYC, Intel Xeon)."]}